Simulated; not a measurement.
{"formula": "AgNTe2", "space_group": "Cmmm", "property": "surface energy and work function", "of": {"face": "(1 0 1)", "terminations": ["2 Te, with 2 Ag at 1.00 Å beneath it as cut", "N, with 2 Te at 0.78 Å beneath it as cut"]}, "method": {"name": "r²SCAN+rVV10 on a slab", "program": "dft", "known_error": "In our r²SCAN tests, work functions were 0.2 eV too low on average and up to 0.7 (37 faces of 16 crystals), and five elements' mean surface energies within 21% of measurement; compounds' are untested."}, "notes": ["The surface stress is rough: in our test on one face of a metal, it went from 0.8 to 1.9 N/m with the mesh and the thickness.", "Layers, chains or molecules can stay where the learned potential left them, with forces under the limit, so the outer atoms' moves are unsure.", "The cut isn't flat, but goes round some atoms.", "The slab's two sides differ, so its energy and stress are their means, and any pair of numbers is in the order of the terminations.", "The slab is bare and stoichiometric. A learned potential (PET-OMat) chose its cut and starting positions, from which r²SCAN+rVV10 relaxed it, with its middle held. A reconstruction may have been missed, and no other thickness was tried.", "The values leave out spin–orbit coupling."], "caution": "Some of these results are doubtful; see the notes after them.", "values": {"mean_surface_energy_J_per_m2": 0.16, "work_function_eV": [4.82, 4.83], "mean_tensile_surface_stress_averaged_over_directions_N_per_m": 0.2, "outer_atoms_move_out_from_slab_middle_A": [{"Te": 0.0}, {"N": -2.0}]}, "structure": {"cell": {"a": 6.016, "b": 7.863, "c": 10.282}, "sites": [["Ag", "4g", 0.2495, 0, 0], ["N", "4h", 0.409, 0, 0.5], ["Te", "8m", 0.25, 0.25, 0.1917]], "relaxed_in": "r²SCAN+rVV10", "starting_structure": "a calculated one from the Alexandria database", "slab": {"atoms": 40, "thickness_A": 13.0, "surface_cell": {"a": 7.86, "b": 11.91, "gamma": 90.0}}}, "ground_state": {"method": "r²SCAN+rVV10", "program": "dft", "energy_above_hull_meV_per_atom": 105, "magnetic_order": "none"}, "notes_on_the_results": {"notes": ["Relaxing moves N atoms by up to 2.7 Å, so the values are of a face that has rearranged, and may no longer end as it was cut.", "The cut breaks 4.3 Te–Te (3.01 Å) and 2.1 Ag–Ag (3.00 to 3.01 Å) bonds per nm², for the two new faces together.", "The remaining notes are on the crystal's structure and ground state.", "The crystal's relaxation began in space group P-1 with 8 atoms in the primitive cell, and ended within 0.03 Å of the higher symmetry of space group Cmmm."]}, "run_times": {"this_property": ["The learned potential PET-OMat, first guess at the structure, which DFT may not use (8 atoms): 19 s on 4 vCPUs (Intel Xeon).", "The learned potential PET-OMat, screening and relaxations of candidate slabs, 3 runs (at most 112 atoms): from 1.7 min (1 face) to 6.8 min (13 faces) on 16 vCPUs, summing to 11 min.", "r²SCAN+rVV10 relaxation in a fixed cell, 4 runs (cell with vacuum): from 1.8 min (16 atoms, 64 k-points, 6 steps) to 4.6 min (40 atoms, 20 k-points, 12 steps) on 16 vCPUs (Intel Xeon), summing to 14 min.", "r²SCAN+rVV10 single point, 8 runs: from 27 s (8 atoms, 875 k-points) to 3.5 min (48 atoms, 36 k-points, cell with vacuum) on 16 vCPUs (Intel Xeon), summing to 11 min.", "r²SCAN+rVV10 single point with band energies (24 atoms, 66 k-points, bands at 22 k-points, cell with vacuum): 89 s on 16 vCPUs (Intel Xeon).", "Together these used 9.9 vCPU-hours.", "These runs were for 4 cuts of its faces together."]}}